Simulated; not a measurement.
{"defect": "a dangling bond on As, backed by three Ga", "passivant": "F", "place": "1.1 Å into the GaAs from interface 2, the lower (110) face of GaAs under HfO₂", "stack": "HfO₂ on GaAs(110)", "series": ["one dangling bond's passivants (at H110, a dangling bond on As, backed by three Ga) in a stack of HfO₂ on GaAs(110), by the passivant", "F on the dangling bonds in a stack of HfO₂ on GaAs(110)"], "model": "The clean cell has 217 atoms and is 11.3 × 12.0 Å in the plane. It repeats 16 Å of GaAs and 11 Å of amorphous HfO₂, with no vacuum. The cell is a periodic stack of 16 Å of GaAs(110), at its own r²SCAN lattice in the plane, and 11 Å of amorphous HfO₂, of about 9.7 g/cm³. The channel's two faces have 10 As–Hf, 10 Ga–O, 2 Ga–H and 2 As–H bonds. The film has just enough oxygen to close every shell. The learned potentials NEP89 and PET-MAD melted the film and cooled it over about 160 ps, with restraints that kept the faces' chosen bonds, the layers and a small dipole, and kept it from crystallising. It was chosen from several such quenches for a clean gap and a weak field in the channel, in r²SCAN. r²SCAN made and undid 12 defects in it, to let it settle, and relaxed its atoms and its period. A real interface has many local structures, and this is only one model. Its faces' As was allowed to bond to the film's metal but not to O, which sets a large dipole. One As atom there is threefold. In HSE06 the film's bands, and probably its defects' levels with them, lie 1.1 eV lower against the channel than on a cation-terminated (001) face, and the barrier for electrons is 1.0 eV in place of 2.1.", "method": "Plane-wave PAW DFT in our DFT code, with waves that fade out about a cutoff of 510 eV and end at 561, the one k-point (¼, ¼, ¼) and 0.01 eV of Gaussian smearing. The meta-GGA r²SCAN and the screened hybrid HSE06 each relaxed all the atoms, at a fixed lattice. The learned potential PET-MAD, which knows no charge, relaxed 10 starts of the bare defect and 42 with the passivant, and proposed their forms. Rough neutral single points, and then the relaxed states' orbitals, suggested which charges could be stable with the Fermi level between about -1.6 and 2.4 eV on HSE06's scale below. No charge past ±4 was tried, nor past ±2 in a cell that differs from the clean one only by an O atom or an added H. r²SCAN relaxed the likeliest forms, and any that were built by rule, with the charge +1, 0 or −1 when bare and 0, −1 or −2 with the passivant. In each charge that the passivated one held, it also relaxed any new form among the lowest two that another learned potential found from those forms and 32 or more distortions. For the passivated defect that search had two rounds, whose starts and forms are counted together, repeats included. The second had more and other distortions, and handed up to twice as many forms to r²SCAN. HSE06 relaxed the lowest of them, and further starts. Each charge's lowest state was then solved again with a free spin and a search for lower electronic states. A charge counts only if it stays at the defect, and its periodic images are removed by this study's own solution of Komsa and Pasquarello's model for layered dielectrics. The single points are only of the charges that HSE06 holds. So small a cell can't show a shallow level. A layer's band edges are calculated apart, in the same functional on a k-mesh, and lined up by the potential at its inner atoms. They are the bulk material's, and lack a thin layer's confinement, though a monolayer's are those of the lone sheet. A crystal's have r²SCAN's shift from spin–orbit coupling, which nothing else has, and a glass's lie in the tails of its bands. No energy has vibrations or temperature.", "known_errors": "Against 10 measured activation energies of H₂'s reaction with dangling bonds and of the H's loss, with zero-point terms, HSE06 was 0.35 eV off on average (16% of their size). That missed our marks, but beat predicting no change between like cases. The others' mean misses were: HISS 0.36 eV (17%), r²SCAN 0.39 eV (18%). At the Si and Ge of a channel, its barriers counted from H₂ in the gas were on average 0.33 eV too low (21%), and its energies to free an H atom 0.48 eV too high (18%). Some of the measured barriers count from H₂ dissolved in the oxide, which could move that first error by 0.1 eV (6%) either way. Those are all in Si, SiGe, SiC or SiO₂, and no other material's, passivant's or step's energy was checked. r²SCAN's anharmonic X–H stretches were on average 2.6% from 12 measured ones, some of them on free surfaces. That failed our check, as it did no better between like cases than predicting no change. Against 10 measured levels of dangling bonds at Si and SiC under SiO₂, HSE06 was 0.58 eV off on average (28% of the gap). That failed our check, as it did no better between like cases than predicting no change. On Si its +1/0 levels were on average 0.31 eV too low (28%), and its 0/−1 levels 0.13 eV too high (12%). On SiC those of a C adatom over a second-layer C, which may not be the measured centre, were 2.01 eV too high (62%). Against 46 measured levels of main-group defects in bulk crystals, placed in the middle of such stacks' channels, HSE06 gave a value for 43, and was 0.13 eV off on average (7% of the gap). That missed our marks, but beat predicting no change between like cases. Against 24 measured levels of transition metals placed likewise, HSE06 was 0.18 eV off on average (13% of the gap). That passed our check. Against 9 measured levels in insulators, which are less surely assigned, HSE06 gave a value for 7, and was 0.54 eV off on average (8% of the insulator's calculated gap), mostly too low. That missed our marks, but beat predicting no change between like cases. Against 36 measured valence offsets at insulators, HSE06 was 0.73 eV off on average (36% of their size), mostly too low. That missed our marks, but beat predicting no change between like cases. HSE06's isotropic hyperfine couplings were a median of 22% from 9 measured ones. That missed our marks, but beat predicting no change between like cases. This stack's HSE06 barrier for holes from GaAs into amorphous HfO₂, as a mean over its interfaces, is 0.92 eV (38%) over the median of 3 laboratories' measurements, which span 0.8 eV. This stack's HSE06 barrier for electrons from the valence edge of GaAs into amorphous HfO₂, as a mean over its interfaces, is 1.04 eV (32%) under one laboratory's measurement. A 4×4 k-mesh moved r²SCAN's formation energies of seven defects by up to 0.03 eV (about 1%) in a stack on Si that is 12 Å wide, and a Si vacancy's by 0.18 eV (about 5%) in one of 11 Å. The search for forms had one round unless the method says two, and it can miss a lower one, above all in a glass. After one round, a harder search put some charge over 0.1 eV lower in r²SCAN in 18 of 70 random defects, by 0.55 eV on average (19% of those formation energies) and up to 1.3. After two, a third round did so in 8 of 50 others, by 0.47 eV on average (23% of those formation energies) and up to 1.0. A state with fewer than two unpaired electrons had our DFT code's light search for lower electronic states, and its standard one lowered none of 180 such states. In 139 defects, VASP's r²SCAN levels on the same structures differed by 0.02 eV on average (0.8% of the first layer's HSE06 gap). In 73 cases drawn at random, a wider search from another seed found a passivated form over 0.1 eV lower in r²SCAN for 21, by up to 3.44 eV (74% of its binding energy). In 69 cases, VASP's r²SCAN binding energy on the same structures differed by 0.03 eV on average (0.5%).", "notes": ["The stack was built round an H atom at this site, so a larger passivant may have less room than one that was there as the insulator grew.", "In each charge the search preferred forms in which the passivant stays as a cap on that atom. One with other bonds can be lower.", "In HSE06 the passivant isn't only a cap, as it also bonds to other atoms: in charge 0, Ga21. Such a charge's energies aren't those of one bond.", "In HSE06's charge −1 the passivant has left the defect's own atoms, and bonds to Hf140 and Hf198.", "In HSE06's charge −2 the passivant has left the defect's own atoms, and bonds to Hf140 and Hf198.", "The lone interstitial: In HSE06's charge +1 it brings the new bonds Ga46–F218 and As57–F218. In HSE06's charge −1 it brings the new bond Ga67–F218.", "Where a charge has rebonded, that goes into its binding and reaction energies too.", "At a level outside the gap of GaAs, one of the two charges would in time give its carrier to those bands. It stays at the defect here, since this thin cell's gap is wider or its own atoms hold it.", "With the passivant: In HSE06's charge −1 and −2 every held start rebonded, so that the defect left the site at which it was made, or spread into the glass. A level to a charge that stayed includes that rearrangement, which needn't be undone when the carrier returns.", "With the passivant: In r²SCAN charge 0 lies 1.51 eV lower, by its relaxation alone, once the defect has moved to a site nearby, which isn't counted here.", "With the passivant: In charge −1 it lies 0.5 Å into the amorphous HfO₂ from interface 2, the lower (110) face of GaAs under HfO₂.", "With the passivant: In charge −2 it lies 0.7 Å into the amorphous HfO₂ from interface 2, the lower (110) face of GaAs under HfO₂."], "conventions": "Edges, levels and orbitals count from each functional's own valence edge of GaAs, where that layer comes nearest to the bare defect, though a lone interstitial inside that layer counts from the edge at its own place. A built-in field makes that edge vary with depth, which moves any energy that changes the charge. A binding energy is what it takes to remove the passivant, and a reaction energy is negative where passivation gives energy off. An energy at an edge or at mid-gap has the Fermi level there in GaAs, and each defect in its lowest held charge. Atoms keep their numbers in the clean stack, added ones follow those, and z runs across the layers. Each near atom is at its periodic image nearest the defect, so a bond may cross the cell's edge. An IAO charge is an atom's charge in our DFT code's intrinsic atomic orbitals.", "band_edges_eV": {"HSE06": {"GaAs": {"valence": 0.0, "conduction": 1.25}, "amorphous HfO₂": {"valence": -3.11, "conduction": 2.44}}, "HISS": {"GaAs": {"valence": 0.0, "conduction": 1.62}, "amorphous HfO₂": {"valence": -3.54, "conduction": 2.82}}, "TASK": {"GaAs": {"valence": 0.0, "conduction": 1.56}, "amorphous HfO₂": {"valence": -2.75, "conduction": 2.57}}, "r²SCAN": {"GaAs": {"valence": 0.0, "conduction": 0.85}, "amorphous HfO₂": {"valence": -2.57, "conduction": 1.87}}, "G₀W₀ from HSE06, in the bulk crystal, on HSE06's scale, with no like correction to the defect's levels": {"known_error": "G₀W₀'s edges aren't shown to be better than the hybrids'. It has no vertex terms or vibrations, its gap of Si is 1.41 eV, or 26% over the 1.12 measured at room temperature, and a start from r²SCAN made seven crystals' gaps 6 to 15% narrower.", "GaAs": {"valence": -0.58, "conduction": 0.91}}}, "binding_energy_eV": {"against a free F atom": {"with both in charge 0": {"HSE06": 3.02, "HISS": 3.05, "r²SCAN": 3.23}, "with both in charge −1": {"HSE06": 4.68, "HISS": 4.89, "r²SCAN": 5.04}, "at the valence edge": {"HSE06": 4.56, "HISS": 4.56, "r²SCAN": 5.04}, "at mid-gap": {"HSE06": 4.98, "HISS": 5.16, "r²SCAN": 5.34}, "at the conduction edge": {"HSE06": 5.6, "HISS": 5.97, "r²SCAN": 5.76}}, "against interstitial F, as found at one place 6.7 Å into the GaAs": {"at the valence edge, where HSE06 gives that the charge +1": {"HSE06": 2.09, "r²SCAN": 2.37}, "at mid-gap, where HSE06 gives that the charge −1": {"HSE06": 2.25, "r²SCAN": 2.24}, "at the conduction edge, where HSE06 gives that the charge −1": {"HSE06": 2.25, "r²SCAN": 2.24}}}, "reaction_energy_at_mid-gap_eV": {"exchanging atoms with F₂ molecules": {"HSE06": -4.2, "HISS": -4.51, "r²SCAN": -4.48}, "from HF, giving off 1/2 H₂": {"HSE06": -1.3, "HISS": -1.47, "r²SCAN": -1.66}}, "effect on the gap of GaAs": {"bare, it has a deep level in the gap; with the passivant, it has a deep level in the gap, with a charge that has rebonded": ["HSE06", "HISS", "TASK"], "bare, it has the charge −1 across the gap, as a fixed charge or an ionised acceptor; with the passivant, it has a deep level in the gap, with a charge that has rebonded": ["r²SCAN"]}, "lowest_held_charges_as_the_Fermi_level_rises_through_that_gap": {"bare": {"HSE06": ["0", "−1"], "HISS": ["0", "−1"], "TASK": ["0", "−1"], "r²SCAN": ["−1"]}, "passivated": {"HSE06": ["−1", "−2"], "HISS": ["−1", "−2"], "TASK": ["−1", "−2"], "r²SCAN": ["−1", "−2"]}}, "charge_transition_levels_eV": {"bare": {"+1/0": {"HSE06": -0.59, "HISS": -0.61, "TASK": -0.85, "r²SCAN": -0.87}, "0/−1": {"HSE06": 0.12, "HISS": 0.33, "TASK": 0.04, "r²SCAN": -0.07}}, "passivated": {"0/−1": {"HSE06": -1.54, "HISS": -1.51, "TASK": -1.98, "r²SCAN": -1.87}, "−1/−2": {"HSE06": 0.33, "HISS": 0.54, "TASK": 0.28, "r²SCAN": 0.13}}}, "agreement_of_the_functionals": {"spread_of_the_binding_energy_at_mid-gap": "0.36 eV, or 7% of HSE06's binding energy", "all_give_the_reaction_with_the_elements_one_sign": true}, "bare_at_mid-gap_in_HSE06": [{"charge": "−1", "net_spin_moment_mu_B": 0, "atoms": [{"atom": "As12", "bonds_angstrom": {"Ga11": 2.421, "Ga10": 2.425, "Ga21": 2.456}, "bond_angles_degrees": [96.4, 103.7, 107.7], "iao_charge": -0.27, "iao_charge_in_the_clean_stack": -0.05}], "largest_move_of_a_host_atom_angstrom": {"within 5 Å": 0.5, "beyond": 0.08}, "localised_orbitals": [{"eV": -0.4, "spin": "both", "filling": 1.0, "share_on_the_near_atoms": 0.51, "largest_shares": {"As12": 0.2, "As9": 0.1, "Ga10": 0.05, "As22": 0.03}}], "included_correction_for_periodic_images_eV": 0.06}], "passivated_in_HSE06": [{"charge": "0", "net_spin_moment_mu_B": 0, "atoms": [{"atom": "F218", "bonds_angstrom": {"As12": 1.875, "Ga21": 2.054}, "bond_angles_degrees": [144.5], "iao_charge": -0.45}, {"atom": "As12", "bonds_angstrom": {"F218": 1.875, "Ga10": 2.437, "Ga11": 2.499}, "bond_angles_degrees": [91.1, 103.9, 111.1], "iao_charge": 0.24, "iao_charge_in_the_clean_stack": -0.05}, {"atom": "Ga21", "bonds_angstrom": {"F218": 2.054, "As16": 2.4, "As17": 2.41, "As32": 2.442}, "bond_angles_degrees": [94.6, 96.1, 110.5, 114.3, 117.9, 121.3], "iao_charge": 0.34, "iao_charge_in_the_clean_stack": 0.09}], "new_bonds_angstrom": {"As12–F218": 1.88, "Ga21–F218": 2.05}, "broken_bonds_angstrom": {"As12–Ga21": 3.74}, "largest_move_of_a_host_atom_angstrom": {"within 5 Å": 1.1, "beyond": 0.1}, "localised_orbitals": [{"eV": 1.56, "spin": "both", "filling": 0.0, "share_on_the_near_atoms": 0.8, "largest_shares": {"As12": 0.3, "F218": 0.11, "O108": 0.07, "Hf152": 0.07}}], "included_correction_for_periodic_images_eV": -0.01}, {"charge": "−1", "net_spin_moment_mu_B": 1, "atoms": [{"atom": "F218", "bonds_angstrom": {"Hf198": 2.074, "Hf140": 2.373}, "bond_angles_degrees": [97.7], "iao_charge": -0.53}, {"atom": "As12", "bonds_angstrom": {"Ga11": 2.437, "Ga21": 2.461, "Ga10": 2.476}, "bond_angles_degrees": [107.1, 114.7, 117.6], "iao_charge": -0.02, "iao_charge_in_the_clean_stack": -0.05}], "new_bonds_angstrom": {"Hf140–F218": 2.37, "Hf198–F218": 2.07}, "largest_move_of_a_host_atom_angstrom": {"within 5 Å": 0.38, "beyond": 0.15}, "hirshfeld_spins": {"As12": 0.64}, "hyperfine_couplings_MHz": [{"atom": "As12", "isotope": "As-75", "isotropic": 184.9, "principal_values": [-40.5, -38.1, 633.2]}, {"atom": "As22", "isotope": "As-75", "isotropic": 45.0, "principal_values": [22.4, 24.2, 88.3]}, {"atom": "Ga10", "isotope": "Ga-69", "isotropic": -59.1, "principal_values": [-66.2, -64.2, -46.8]}, {"atom": "As32", "isotope": "As-75", "isotropic": 28.4, "principal_values": [12.0, 13.1, 60.0]}], "localised_orbitals": [{"eV": 0.79, "spin": "down", "filling": 0.0, "share_on_the_near_atoms": 0.74, "largest_shares": {"As12": 0.52}}], "included_correction_for_periodic_images_eV": 0.02}, {"charge": "−2", "net_spin_moment_mu_B": 0, "atoms": [{"atom": "F218", "bonds_angstrom": {"Hf198": 2.076, "Hf140": 2.323}, "bond_angles_degrees": [98.6], "iao_charge": -0.52}, {"atom": "As12", "bonds_angstrom": {"Ga11": 2.419, "Ga21": 2.425, "Ga10": 2.428}, "bond_angles_degrees": [97.9, 105.0, 107.5], "iao_charge": -0.23, "iao_charge_in_the_clean_stack": -0.05}], "new_bonds_angstrom": {"Hf140–F218": 2.32, "Hf198–F218": 2.08}, "largest_move_of_a_host_atom_angstrom": {"within 5 Å": 0.45, "beyond": 0.17}, "included_correction_for_periodic_images_eV": 0.18, "near_atoms_angstrom": {"As12": [0.3, 0.03, 0.14], "Ga21": [-0.96, -0.03, 2.21], "Ga11": [1.62, -1.97, 0.49], "Ga10": [1.79, 1.93, 0.37], "O161": [-1.13, -1.25, -2.17], "F218": [1.0, 0.89, -2.92], "Hf198": [-0.68, -0.1, -3.65], "O108": [3.25, 1.56, -0.97], "O109": [2.95, -2.1, -1.05], "As9": [0.26, 3.84, -0.1], "As16": [-2.46, 1.93, 2.25], "As7": [0.11, -3.88, 0.15], "O105": [-3.41, 1.46, -1.29], "As17": [-2.44, -2.03, 2.38], "O138": [-1.42, 1.76, -3.42], "Hf152": [3.92, -0.29, -1.5], "As32": [0.3, -0.08, 4.33], "Ga4": [-4.14, 1.87, 0.47], "O126": [1.0, -0.81, -4.61], "Hf140": [2.37, 0.68, -4.79]}}], "higher_forms_with_the_passivant": {"charge −1": {"r²SCAN": [{"eV_higher": 1.95, "net_spin_moment_mu_B": 1, "new_bonds_angstrom": {"As12–Hf152": 2.99, "As12–Hf198": 3.16, "Ga21–F218": 1.83}, "broken_bonds_angstrom": {"As12–Ga21": 4.33}}]}, "charge −2": {"r²SCAN": [{"eV_higher": 1.71, "net_spin_moment_mu_B": 0, "new_bonds_angstrom": {"Ga11–F218": 2.03, "As12–Hf152": 2.75, "As12–Hf198": 3.08, "Ga21–F218": 1.87, "O155–Hf200": 2.23, "O161–Hf177": 2.35}, "broken_bonds_angstrom": {"Ga11–O109": 2.6, "As12–Ga21": 4.7}}]}}, "run_times": ["r²SCAN relaxation in our DFT code, 6 runs (216 to 217 atoms): 142 to 659 s each on 16 vCPUs (AMD EPYC, Intel Xeon).", "search of the defect's forms with the learned potential PET-MAD, 5 runs (216 to 218 atoms): 192 to 240 s each on 16 vCPUs (AMD EPYC, Intel Xeon).", "r²SCAN single point with a search for lower states in our DFT code, 4 runs (216 to 217 atoms): 215 to 704 s each on 32 vCPUs (AMD EPYC, Intel Xeon).", "r²SCAN rough single points on the proposed forms in our DFT code, 7 runs (216 to 218 atoms): 197 to 514 s each on 16 vCPUs (Intel Xeon, Intel Xeon Platinum 8259CL).", "r²SCAN relaxation in our DFT code, 3 runs (216 atoms): 302 to 661 s each on 32 vCPUs (AMD EPYC, AMD EPYC 9755, Intel Xeon).", "HSE06 relaxation in our DFT code, 4 runs (216 to 217 atoms): 416 to 2,425 s each on 32 vCPUs (AMD EPYC, Intel Xeon).", "HSE06 single point with a search for lower states in our DFT code, 10 runs (216 to 218 atoms): 65 to 83 s each on one H100.", "HISS single point with a search for lower states in our DFT code, 6 runs (216 to 217 atoms): 82 to 106 s each on one H100.", "HISS single point with a search for lower states in our DFT code (217 atoms): 97 s on one H200.", "TASK single point with a search for lower states in our DFT code, 6 runs (216 to 217 atoms): 19 to 24 s each on one H100.", "TASK single point with a search for lower states in our DFT code (217 atoms): 24 s on one H200.", "r²SCAN relaxation in our DFT code, 36 runs (217 to 218 atoms): 15 to 54 s each on one H100.", "relaxations with a learned potential, and not DFT, 11 runs (217 to 218 atoms): 5 to 12 s each on one shared H100.", "r²SCAN single point with a search for lower states in our DFT code, 8 runs (217 to 218 atoms): 19 to 45 s each on one H100.", "HSE06 relaxation in our DFT code, 6 runs (217 to 218 atoms): 23 to 50 s each on one H100."]}